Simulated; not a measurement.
{"formula": "MgCrBO4", "space_group": "Pnma", "property": "Bader charges", "method": {"name": "r²SCAN+U (U = 1 eV on Cr), with Bader's analysis of the density", "program": "our DFT code", "known_error": "In our tests on over 100 crystals, our DFT code's and VASP's mean charges of an element differed by 0.01 e in the median, and by about 0.3 e at most, in perchlorates, where our DFT code's match a calculation with all the electrons."}, "notes": ["Sites are numbered by element in the order of the structure's list, and are given only where an element's atoms differ by 0.05 e or more.", "A Bader charge is not an oxidation state: in a salt it's usually smaller, and in an alloy it also counts how the atoms share the space.", "Our own script averages the atoms' charges, and gives any maximum of the density on a bond between two like atoms of a non-metal or metalloid to those atoms.", "The remaining notes are on the crystal's structure and ground state.", "In our tests on oxides, the gap in r²SCAN with a U missed measured ones by 0.5 eV on average, and was about as often too wide as too narrow.", "r²SCAN+U can choose the wrong magnetic order, or give one to a crystal that really has none."], "structure": {"cell": {"a": 9.939, "b": 5.792, "c": 4.424}, "sites": [["Mg", "4c", 0.2244, 0.25, 0.4886], ["Cr", "4a", 0, 0, 0], ["B", "4c", 0.4088, 0.25, 0.9162], ["O", "4c", 0.0509, 0.25, 0.7268], ["O", "4c", 0.4124, 0.25, 0.245], ["O", "8d", 0.1544, 0.5437, 0.2786]], "relaxed_in": "r²SCAN+U (U = 1 eV on Cr)", "starting_structure": "a guess, made by putting other elements into another crystal's structure, and relaxing or resizing it with learned potentials"}, "values": {"mean_charges_e": {"Mg": 1.77, "Cr": 1.85, "B": 2.42, "O": -1.51}, "charges_of_unlike_sites_e": {"O1": -1.44, "O2": -1.49, "O3": -1.55}, "mean_basin_volumes_Å3": {"Mg": 4.7, "Cr": 7.8, "B": 1.2, "O": 12.5}}, "ground_state": {"method": "r²SCAN+U", "program": "our DFT code", "energy_above_hull_meV_per_atom": 0, "magnetic_order": "antiferromagnetic"}, "run_times": {"this_property": ["Our DFT code, r²SCAN+U single point with Bader charges (28 atoms, 180 k-points, spin-polarised): 58 s on 16 vCPUs (AMD EPYC)."]}}